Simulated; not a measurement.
{"step": "C2H4* → CH2CH* + H*", "face": "HfSi(210)", "about": "Part of a network of reactions for the thermal atomic layer deposition of HfSi on itself. The slab was cut from the crystal at rev-vdW-DF2's lattice (a = 6.878, b = 3.778, c = 5.234 Å), and is 6.0 Å thick, with its lowest 42% of atoms held and Si outermost. In rev-vdW-DF2 it had the lowest surface energy of 39 endings of 9 low-index faces that aren't polar, each in its smallest cell, at chemical potentials midway between those of the film's equilibria with its two neighbouring solids. In rev-vdW-DF2's tests of this slab with Cl, CO and an adatom, a finer k-mesh than the energies' moved an energy of adsorption by up to 0.004 eV (0.2%), a wider cell (where the site was the same) by 0.009 eV (0.5%), and more held layers by 0.07 eV (4.1%), where the percentages are of those energies' mean size.", "method": "Plane-wave PAW DFT in our DFT code. rev-vdW-DF2 made the structures and vibrations, from starts that learned potentials proposed, and r²SCAN+rVV10, optB88-vdW and RPBE are single points on those structures. optB88-vdW is close kin to rev-vdW-DF2, so their agreement shows little, and RPBE has no dispersion, so it binds large fragments too weakly. A star marks what is adsorbed. Each fragment is alone in its cell on a clean face, where a film that grows is crowded and rough. Energies are electronic, with no zero-point energy unless they say so. The slab is Hf24Si24, with its lowest 20 atoms held, in a cell of 1.07 nm² by 22.5 Å, with a dipole correction. Its k-mesh is 2×2 shifted for structures and 3×3 for energies, which are extrapolated from a Gaussian smearing of 0.2 eV. Each energy had a search for lower electronic states. rev-vdW-DF2's also tested for a magnet, and the other methods have spin only where it found one. Wavenumbers are with the slab held still, so by the reduced mass the stretch of a bond to one of its atoms is too low, by up to about half where that atom is much the lighter. Reactants and products are each at their lowest found, and apart, from runs that aren't among those timed here. Free molecules and solids were relaxed in rev-vdW-DF2 too, in cells and meshes of their own, and each method has one cutoff for them and the slab. Atoms count as bonded within 1.22 times the sum of their covalent radii plus 0.1 Å, and hollows of different stacking aren't told apart.", "search": "The learned potential PET-MAD began 18 scans and 40 guesses with the bonds half made, and refined the lowest, which it also tried at 24 other places. Another learned potential climbed from 32 copies of the lowest tops. DFT tried 3 of the lowest paths, and a lower one may exist. Moves between sites and conformers are taken to be faster than the step. One calculator jumped between all these structures, which is the likely cause of any warning on its trajectory's energy.", "known_errors": ["Against 15 barriers of small molecules on Ru, Rh, Ir and NiAl, derived from measurements (three are those of functionals that match molecular beams, one of them RPBE), the mean absolute error was 0.41 eV (46% of the mean size) in rev-vdW-DF2, 0.50 (55%) in r²SCAN+rVV10, 0.35 (39%) in optB88-vdW and 0.16 (18%) in RPBE. On average rev-vdW-DF2 put the 7 from the gas 0.56 eV (77%) too low, the 5 splittings on the surface 0.29 eV (31%) too low and the 3 recombinations 0.28 eV (22%) too high. In rev-vdW-DF2, 29 differences between them of over 0.2 eV (0.87 on average) were 58% off, and 86% had the right sign. So rev-vdW-DF2 missed our pass mark (0.2 eV and 25%, with differences under 50% off and 85% right in sign). RPBE met it. Trends between faces are barely tested. No measured case had a halogen, a precursor or a large ligand, or was on Mo or a silicide.", "A random 162 steps were searched again on PET-MAD alone, about three times as hard and from another seed. In rev-vdW-DF2 its top was over 0.1 eV lower (about 14% of a typical barrier) in 24, and that much higher in 11. Only 10 of the lower ones were converged saddles that lead to the products, and those were at most 0.5 eV lower.", "As a test of the program alone, VASP made r²SCAN+rVV10 single points on the same structures for 1099 steps of smaller fragments without spin. Its barriers differed from our DFT code's by a mean 0.004 eV (0.6% of their mean size), and by at most 0.03."], "outcome": "The top is a saddle that was converged on DFT's forces, with a negative curvature along its mode. DFT relaxations from its two sides gave the structures before and after it. Those could stop at 0.05 eV/Å, so either may be a shelf and no true minimum.", "top_above_the_reactants_eV": {"rev-vdW-DF2": 0.74, "r²SCAN+rVV10": 0.77, "optB88-vdW": 0.82, "RPBE": 1.01, "range": "0.27 eV, 32% of their mean size (0.08 eV without RPBE)"}, "top_above_the_free_molecule_eV": {"rev-vdW-DF2": -0.09, "r²SCAN+rVV10": -0.12, "optB88-vdW": -0.03, "RPBE": 0.75, "range": "0.87 eV, 352% of their mean size (0.09 eV without RPBE)", "signs": "differ, but only by RPBE's"}, "reaction_energy_eV": {"rev-vdW-DF2": -0.14, "r²SCAN+rVV10": -0.18, "optB88-vdW": -0.04, "RPBE": 0.18, "range": "0.36 eV, 267% of their mean size (0.14 eV without RPBE)", "signs": "differ, but only by RPBE's"}, "rates": {"about": "By transition-state theory, at kT/h over the highest in free energy of the top and the two sides, with no tunnelling, diffusion or count of equivalent paths. Where two fragments meet, a constant is per site, and is to be multiplied by both coverages. The adsorbate's atoms vibrate harmonically on a rigid slab, with imaginary modes and those under 50 cm⁻¹ raised to that, which understates the entropy of what is loosely bound.", "°C": [200, 300, 400], "forward": {"rev-vdW-DF2_zero_point_change_to_the_top_eV": -0.2, "rev-vdW-DF2_prefactor_over_the_top_at_300_°C_per_s": "4.7e+11", "log10_rate_constant_per_s": {"rev-vdW-DF2": [5.9, 6.9, 7.6], "r²SCAN+rVV10": [5.5, 6.6, 7.4], "optB88-vdW": [5.0, 6.1, 7.0], "RPBE": [2.9, 4.5, 5.6], "range": [3.0, 2.4, 2.0], "range_without_RPBE": [0.9, 0.8, 0.6]}}, "backward": {"rev-vdW-DF2_zero_point_change_to_the_top_eV": -0.03, "rev-vdW-DF2_prefactor_over_the_top_at_300_°C_per_s": "1.6e+13", "log10_rate_constant_per_s": {"rev-vdW-DF2": [4.1, 5.8, 6.9], "r²SCAN+rVV10": [3.3, 5.1, 6.4], "optB88-vdW": [4.2, 5.9, 7.0], "RPBE": [4.6, 6.2, 7.3], "range": [1.3, 1.1, 0.9], "range_without_RPBE": [0.9, 0.8, 0.6]}}, "from_the_gas": {"about": "Of an ideal gas that is trapped at every collision, and then either leaves or takes this step, on 15 sites a nm².", "collisions_per_site_and_s_at_10_Pa": [15000.0, 14000.0, 13000.0], "log10_chance_per_collision": {"rev-vdW-DF2": [-1.4, -1.7, -1.9], "r²SCAN+rVV10": [-1.1, -1.5, -1.7], "optB88-vdW": [-2.0, -2.2, -2.3], "RPBE": [-10.3, -9.0, -8.1], "range": [9.2, 7.5, 6.4], "range_without_RPBE": [0.9, 0.7, 0.6]}}}, "in_rev-vdW-DF2": {"apart": {"C2H4*": "C to 1 Hf (×2)", "CH2CH*": "C to 2 Hf and 1 Si; H to 1 Hf; C to 1 Hf", "H*": "H to 2 Hf"}, "along_the_path": {"before": {"eV_against_the_top_on_the_structures_mesh": -0.68, "parting_C4–H6_Å": 1.13, "bonded": "C to 1 Hf; C to 2 Hf and 1 Si; H to 1 Hf"}, "top": {"eV_against_the_top_on_the_structures_mesh": 0.0, "parting_C4–H6_Å": 1.66, "bonded": "C to 1 Hf; C to 2 Hf; H to 1 Hf"}, "after": {"eV_against_the_top_on_the_structures_mesh": -0.86, "parting_C4–H6_Å": 2.96, "bonded": "C to 1 Hf; C to 2 Hf and 1 Si; H to 1 Hf; H to 2 Hf"}}, "at_the_top": {"bonds_to_the_slab_Å": {"C1–Hf(s)": [2.42], "C4–Hf(s)": [2.28, 2.52], "H6–Hf(s)": [1.95]}, "own_bonds_Å": {"C1–H2": 1.09, "C1–H3": 1.1, "C1–C4": 1.4, "C4–H5": 1.1}, "bader_charge_e": -0.97, "bader_charges_e": {"C1": -0.29, "H2": 0.04, "H3": 0.02, "C4": -0.5, "H5": 0.03, "H6": -0.27}, "work_function_eV": {"clean": 4.4, "with_it": 4.27}, "d_band_centre_of_the_bonded_atoms_when_clean_eV": 1.42, "largest_move_of_a_slab_atom_Å": 0.27, "wavenumbers_cm-1": "1000i 137 220 269 318 382 501 627 736 890 913 1165 1240 1414 1422 2918 2925 3068", "structure_Å": "C1 0.00 0.00 1.90; H2 -0.14 0.41 2.90; H3 -0.77 -0.73 1.59; C4 1.24 -0.01 1.26; H5 2.05 0.47 1.84; H6 1.76 -1.51 0.80; Hf(s) -0.52 0.95 -0.26; Hf(s) 2.32 -0.41 -0.71"}}, "notes": ["No barrier was sought between the gas and its adsorbed state."], "run_times": ["a search for a fragment's poses with the learned potential PET-MAD (54 atoms): 120 s on 16 vCPUs (AMD EPYC).", "a search for a step's saddles with the learned potential PET-MAD (54 atoms): 608 s on 16 vCPUs (Intel Xeon).", "rev-vdW-DF2 search for a saddle and its ends in our DFT code, with the learned potential PET-MAD choosing the steps, 2 runs (54 atoms): 453 to 574 s each on 16 vCPUs (AMD EPYC, Intel Xeon).", "rev-vdW-DF2 relaxation of a slab in our DFT code (48 atoms): 69 s on 16 vCPUs (Intel Xeon).", "rev-vdW-DF2 single point on a slab in our DFT code, with a search for lower electronic states, 3 runs (48 to 54 atoms): 25 to 248 s each on 16 vCPUs (AMD EPYC, Intel Xeon).", "r²SCAN+rVV10 single point on a slab in our DFT code, with a search for lower electronic states, 2 runs (48 to 54 atoms): 90 to 231 s each on 16 vCPUs (AMD EPYC, Intel Xeon).", "optB88-vdW single point on a slab in our DFT code, with a search for lower electronic states, 2 runs (48 to 54 atoms): 38 to 50 s each on 16 vCPUs (AMD EPYC).", "RPBE single point on a slab in our DFT code, with a search for lower electronic states, 2 runs (48 to 54 atoms): 24 to 34 s each on 16 vCPUs (AMD EPYC).", "searches for saddles and their ends with a learned potential, and not DFT (54 atoms): 13 s on one shared H100.", "rev-vdW-DF2 force constants of an adsorbate by finite differences in our DFT code (54 atoms): 623 s on 16 vCPUs (Intel Xeon)."]}